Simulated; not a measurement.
{"formula": "YbRh6As4", "space_group": "P-6m2", "property": "Bader charges", "method": {"name": "r²SCAN, with Bader's analysis of the density", "program": "our DFT code", "known_error": "In our tests on over 100 crystals, our DFT code's and VASP's mean charges of an element differed by 0.01 e in the median, and by about 0.3 e at most, in perchlorates, where our DFT code's match a calculation with all the electrons."}, "notes": ["Sites are numbered by element in the order of the structure's list, and are given only where an element's atoms differ by 0.05 e or more.", "A Bader charge is not an oxidation state: in a salt it's usually smaller, and in an alloy it also counts how the atoms share the space.", "Our own script averages the atoms' charges, and gives any maximum of the density on a bond between two like atoms of a non-metal or metalloid to those atoms.", "Electrons between the atoms, as in an electride, count as an atom's unless the density has a maximum there.", "The values leave out spin–orbit coupling.", "The remaining notes are on the crystal's structure and ground state.", "r²SCAN binds trivalent Yb too weakly, by about 0.6 eV for each Yb atom beyond its usual error, and divalent YbCl₂ by 0.4, in our tests against measurement. It also puts Yb's filled 4f levels too high, which narrows the gap of a compound of divalent Yb or closes it."], "caution": "The crystal's structure or ground state is in some doubt; see the notes after the results.", "values": {"mean_charges_e": {"Yb": 1.49, "Rh": -0.2, "As": -0.07}, "charges_of_unlike_sites_e": {"Rh1": -0.1, "Rh2": -0.31, "As1": 0.12, "As2": -0.13}, "mean_basin_volumes_Å3": {"Yb": 14.8, "Rh": 15.8, "As": 15.1}}, "structure": {"cell": {"a": 7.221, "c": 3.773}, "sites": [["Yb", "1a", 0, 0, 0], ["Rh", "3j", 0.5344, 0.4656, 0], ["Rh", "3k", 0.1992, 0.8008, 0.5], ["As", "1c", "1/3", "2/3", 0], ["As", "3k", 0.8122, 0.1878, 0.5]], "relaxed_in": "r²SCAN", "starting_structure": "a measured one from the Crystallography Open Database"}, "ground_state": {"method": "r²SCAN", "program": "our DFT code", "energy_above_hull_meV_per_atom": 0, "magnetic_order": "ferromagnetic", "kind_of_order_is_decided_in_this_method": false}, "notes_on_the_results": {"notes": ["The remaining notes are on the crystal's structure and ground state.", "The magnetic order is undecided, since the lowest states are too close to rank with confidence. DFT often gives a metal weak moments that the real one lacks, so this one's may not be real.", "Spin–orbit coupling takes the ground state's density of states at the Fermi level from 0.74 to 1.11 per eV per atom. So large a change may come from a sharp peak, and is then unreliable."]}, "run_times": {"this_property": ["Our DFT code, r²SCAN single point with Bader charges (11 atoms, 637 k-points, spin-polarised): 82 s on 16 vCPUs (AMD EPYC)."]}}